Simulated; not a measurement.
{"formula": "Y6RuRh5", "space_group": "Cmmm", "property": "Mössbauer parameters", "of": {"nucleus": "99Ru"}, "method": {"name": "r²SCAN", "program": "dft", "known_error": "In our tests its isomer shifts missed 11 measured ones by 0.06 mm/s on average, of a range of 1.9."}, "notes": ["The parameters are for atoms at rest. Velocities are for the γ ray of 89.4 keV. The coupling is eQVzz, for the excited level's tabulated quadrupole moment Q of +231 mb (Stone, IAEA, INDC(NDS)-0833, 2021).", "The isomer shift is against Ru metal, from the density at the nucleus by a straight line that is fitted to the measured shifts of 11 sites. Four of those are complex ions, which we calculated in salts of our own choice. We haven't compared this nucleus's calculated couplings with measured ones."], "caution": "Some of these results are doubtful; see the notes after them.", "values": {"sites": {"Ru": {"isomer_shift_mm_per_s": -0.2, "quadrupole_coupling_mm_per_s": 0.03}}}, "structure": {"cell": {"a": 4.823, "b": 14.459, "c": 6.83}, "sites": [["Y", "4k", 0, 0, 0.2485], ["Y", "8n", 0, 0.3341, 0.2492], ["Ru", "2b", 0.5, 0, 0], ["Rh", "2c", 0.5, 0, 0.5], ["Rh", "4i", 0, 0.1666, 0], ["Rh", "4j", 0, 0.1674, 0.5]], "relaxed_in": "r²SCAN", "starting_structure": "a calculated one from the Alexandria database"}, "ground_state": {"method": "r²SCAN", "program": "dft", "energy_above_hull_meV_per_atom": 0, "magnetic_order": "none"}, "notes_on_the_results": {"notes": ["At Ru, a coarser mesh of k-points changes the quadrupole coupling by 0.01 mm/s.", "So its gradient, in 10²¹ V/m², isn't given as a value: Vzz = +0.33 along b and η = 0.75.", "By Löwdin's projections, Ru's d orbitals hold 7.59 electrons, and dxy + dx²−y² − (dxz + dyz)/2 − dz² is 0.00, with z along the axis of Vzz. These counts move charge from anions to cations, so they compare only between sites with like neighbours, and to about 0.03 electron. A positive imbalance makes Vzz more positive, but uneven p orbitals, which aren't counted, often outweigh it."]}, "run_times": {"this_property": ["r²SCAN single point with electric field gradients, 2 runs (12 atoms): 12 s (420 k-points) and 20 s (900 k-points) on 16 vCPUs (AMD EPYC).", "r²SCAN single point (12 atoms, 420 k-points): 18 s on 16 vCPUs (AMD EPYC).", "Together these used 13 vCPU-minutes."]}}